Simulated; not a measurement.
{"formula": "NH4C2HO4", "space_group": "P2_1/c", "property": "spin–orbit splittings at the band edges", "method": {"name": "r²SCAN with spin–orbit coupling", "program": "dft", "known_error": "In our tests on 11 semiconductors with no atom heavier than tellurium, r²SCAN's split-off energies were typically 5% under the measured ones (in Carrier and Wei, arXiv:cond-mat/0403409), while its gaps are usually too narrow, and its spin splittings have had only one test against measurement (Sakano et al., arXiv:1205.3005)."}, "notes": ["The bands, and so the gap, were made self-consistent with spin–orbit coupling, with no atom moved.", "The crystal has an inversion, which with time reversal keeps every level twofold, so no band's spins are split.", "Coordinates of k are in the reciprocal axes of the conventional cell.", "The remaining notes are on the crystal's structure and ground state.", "In a crystal of molecules, the gap in r²SCAN+rVV10 was typically 35 to 45% narrower than by G₀W₀ in our tests."], "values": {"r²SCAN_gap_without_the_coupling_eV": 3.49, "r²SCAN_gap_with_the_coupling_eV": 3.49, "valence_top_at": "zone-boundary point k = (0.5, 0, 0)", "conduction_bottom_at": "Γ", "valence_spin_splitting_meV": 0, "valence_spin_splitting_coefficient_α_eV_Å": 0, "conduction_spin_splitting_meV": 0, "conduction_spin_splitting_coefficient_α_eV_Å": 0}, "structure": {"cell": {"a": 4.383, "b": 13.51, "c": 7.095, "beta": 98.55}, "sites": [["C", "4e", 0.1011, 0.1748, 0.3873], ["C", "4e", 0.1758, 0.6593, 0.2732], ["H", "4e", 0.0904, 0.5214, 0.751], ["H", "4e", 0.2301, 0.6399, 0.7612], ["H", "4e", 0.2872, 0.5641, 0.5821], ["H", "4e", 0.3859, 0.2304, 0.0113], ["H", "4e", 0.5318, 0.0445, 0.6957], ["O", "4e", 0.191, 0.2328, 0.9114], ["O", "4e", 0.2327, 0.5719, 0.3233], ["O", "4e", 0.2202, 0.1043, 0.4764], ["O", "4e", 0.3175, 0.7353, 0.3409], ["N", "4e", 0.2674, 0.5673, 0.7251]], "relaxed_in": "r²SCAN+rVV10", "starting_structure": "a calculated one from the Materials Project"}, "ground_state": {"method": "r²SCAN+rVV10", "program": "dft", "energy_above_hull_meV_per_atom": 65, "magnetic_order": "none"}, "notes_on_the_results": {"notes": ["Without the coupling, neither edge is a threefold level that lies clear of the other bands, so no split-off energy is given."]}, "run_times": {"this_property": ["r²SCAN single point (48 atoms, 24 k-points): 20 s on 4 vCPUs (Intel Xeon).", "r²SCAN single point (48 atoms, 108 k-points): 13 s on 16 vCPUs (Intel Xeon).", "r²SCAN single point with band energies, 2 runs (48 atoms, 24 k-points): 8 s (bands at 20 k-points) and 12 s (bands at 79 k-points) on 16 vCPUs (AMD EPYC).", "r²SCAN+SOC single point with band energies (48 atoms, 24 k-points, with a search for the band edges over many further k-points): 18 s on 16 vCPUs (AMD EPYC).", "Together these used 15 vCPU-minutes."]}}